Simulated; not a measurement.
{"formula": "HfZrPd4In2", "space_group": "P-6m2", "property": "relaxed structure and formation energy", "method": {"name": "r²SCAN", "program": "dft", "known_error": "On alloys and other crystals with few anions or none in our tests, it missed measured formation enthalpies by 0.05 eV per atom and volumes by 1.5% on average. Its competing phases and elements may have used any of our builds. Put on one zero, their energies agreed within 0.13 meV per atom in nine of ten, but about one magnetic run in fifty ended in another state."}, "notes": ["A learned potential took the relaxation's first steps, and DFT finished it. No distortion of lower symmetry was looked for, except any that an order of spins or orbitals brings, so the crystal may be unstable against one.", "The values with spin–orbit coupling rest on a further run, with no atom moved. All the others leave it out.", "The hull is built from a list of measured and predicted phases of these elements, in the same method. Most of those were relaxed by a learned potential and then loosely by DFT, which in a few left the potential's cell as it was.", "In our tests the cohesive energies of 22 transition metals missed by 0.4 eV per atom on average, and a compound carries its elements' errors in proportion.", "The states at the Fermi level are averaged over about 0.1 eV.", "A label such as Pd1 counts that element's sites, in the structure's order.", "Our list of phases has no other structure of this formula, so none was compared."], "structure": {"cell": {"a": 4.483, "c": 8.48}, "sites": [["Hf", "1a", 0, 0, 0], ["Zr", "1d", "1/3", "2/3", 0.5], ["Pd", "2g", 0, 0, 0.3377], ["Pd", "2h", "1/3", "2/3", 0.16], ["In", "2i", "2/3", "1/3", 0.25]], "relaxed_in": "r²SCAN", "before_relaxation": {"source": "a calculated one from the Open Quantum Materials Database", "space_group": "P-6m2", "cell": {"a": 4.512, "c": 8.492}, "sites": [["Hf", "1a", 0, 0, 0], ["Zr", "1d", "1/3", "2/3", 0.5], ["Pd", "2g", 0, 0, 0.3374], ["Pd", "2h", "1/3", "2/3", 0.16], ["In", "2i", "2/3", "1/3", 0.2503]]}}, "values": {"formation_energy_eV_per_atom": -0.677, "energy_above_hull_meV_per_atom": 65, "cohesive_energy_eV_per_atom": 4.83, "band_gap_eV": 0.0, "states_at_fermi_level_per_eV_per_atom": 0.58, "unenhanced_sommerfeld_coefficient_mJ_per_K2_per_mol_of_atoms": 1.36, "density_g_per_cm3": 10.41, "volume_Å3_per_atom": 18.45, "magnetic_order": "none", "formation_energy_with_spin_orbit_eV_per_atom": -0.678, "band_gap_with_spin_orbit_eV": 0.0, "states_at_fermi_level_with_spin_orbit_per_eV_per_atom": 0.58, "dimensions_of_bonding": 3, "is_polar": false, "nearest_neighbours_Å": {"Pd–In": 2.69, "Hf–Pd": 2.86, "Zr–Pd": 2.88}, "neighbours": {"Hf": "8 Pd (2 at 2.86 and 6 at 2.92 Å) and 6 In at 3.35 Å", "Zr": "8 Pd (2 at 2.88 and 6 at 2.93 Å) and 6 In at 3.35 Å", "Pd1": "3 In at 2.69 Å, 4 Pd (1 at 2.75 and 3 at 3.00 Å), 1 Hf at 2.86 Å and 3 Zr at 2.93 Å", "Pd2": "3 In at 2.70 Å, 4 Pd (1 at 2.71 and 3 at 3.00 Å), 1 Zr at 2.88 Å and 3 Hf at 2.92 Å", "In": "6 Pd (3 at 2.69 and 3 at 2.70 Å), 3 Hf at 3.35 Å and 3 Zr at 3.35 Å"}, "lowest_mixture_of_other_formulas": [{"formula": "Pd2HfIn", "space_group": "Fm-3m", "share_of_atoms": 0.5, "formation_energy_eV_per_atom": -0.733, "structure_is_from": "the Materials Project"}, {"formula": "Pd2ZrIn", "space_group": "Fm-3m", "share_of_atoms": 0.5, "formation_energy_eV_per_atom": -0.752, "structure_is_from": "the Materials Project"}], "energy_above_that_mixture_meV_per_atom": 65}, "notes_on_the_results": {"notes": ["The formation energy is relative to hcp Hf, ω-Zr (lower in r²SCAN than its usual form), fcc Pd (ferromagnetic in r²SCAN, unlike the real metal; the moments lower that metal by about 10 meV per Pd atom) and tetragonal In.", "No lower state came from starting with parallel or opposed spins."]}, "run_times": {"relaxation_and_ground_state": ["The learned potential PET-MAD, first guess at the structure, which DFT may not use (8 atoms): 13 s on 4 vCPUs (AMD EPYC).", "r²SCAN single point, 9 runs: from 9 s (8 atoms, 320 k-points, light settings) to 33 s (16 atoms, 192 k-points, spin-polarised, light settings) on 4 vCPUs (Intel Xeon), summing to 3.1 min.", "r²SCAN single point, 2 runs (16 atoms, spin-polarised, light settings): 22 s (160 k-points) and 24 s (256 k-points) on 16 vCPUs.", "r²SCAN relaxation (8 atoms, 405 k-points, 5 steps): 41 s on 4 vCPUs (Intel Xeon).", "r²SCAN single point with band energies (8 atoms, 405 k-points, bands at 147 k-points): 59 s on 4 vCPUs (Intel Xeon).", "r²SCAN single point with density of states (8 atoms, 196 k-points, 1,568-point k-mesh for the density of states): 22 s on 4 vCPUs (Intel Xeon).", "r²SCAN+SOC single point with density of states (8 atoms, 196 k-points, 1,568-point k-mesh for the density of states): 24 s on 16 vCPUs (AMD EPYC).", "Together these used 40 vCPU-minutes."]}}